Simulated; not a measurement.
{"formula": "Lu2CdSe4", "space_group": "Fd-3m", "property": "large polarons", "method": {"name": "r²SCAN+rVV10, by Fröhlich's model and Feynman's solution of it, from the band masses, the Born charges and the vibrations at Γ, with the response to a field in r²SCAN", "program": "dft", "known_error": "In our tests on six simple semiconductors and halides, the electrons' coupling lay within 20% of the value that follows from measurements in five (listed by Devreese, arXiv:cond-mat/0004497) and was half of it in CuCl (whose measured phonon we took from memory), and holes, edges of d or f bands and compounds of Pb, Bi or Po weren't tested."}, "notes": ["Spin–orbit coupling is left out. Where an edge is made of the levels of Se, other than s levels, it can change that carrier's mass severalfold, and the other values change with the mass.", "Masses are in electron masses, at the polar phonons' energy from each band edge, and α is the Fröhlich coupling. The model leaves out short-range forces, which can trap a carrier whatever its α."], "caution": "Some of these results are doubtful; see the notes after them.", "values": {"electron_frohlich_coupling": 0.818, "electron_polaron_binding_meV": 20, "electron_polaron_mass_m_e": 0.22, "hole_frohlich_coupling": 1.55, "hole_polaron_binding_meV": 38, "hole_polaron_mass_m_e": 1.1, "mean_longitudinal_polar_phonon_meV": 24}, "structure": {"origin_choice": 2, "cell": {"a": 11.498}, "sites": [["Lu", "16c", 0, 0, 0], ["Cd", "8b", 0.375, 0.375, 0.375], ["Se", "32e", 0.2426, 0.2426, 0.2426]], "relaxed_in": "r²SCAN+rVV10", "starting_structure": "a calculated one from the Materials Project"}, "ground_state": {"method": "r²SCAN+rVV10", "program": "dft", "energy_above_hull_meV_per_atom": 0, "magnetic_order": "none"}, "notes_on_the_results": {"notes": ["ε∞ is 6.52 and ε₀ is 13.2, and 1/ε∞ − 1/ε₀, as a mean over directions, is 0.0777. The longitudinal polar modes that screen most lie between 20 and 28 meV.", "Electrons, at Γ: the conductivity mass is 0.19, and α uses ⟨√m⟩² = 0.19. Summed over the polar modes, α is 0.82, and with a mean phonon of 24 meV the length √(ħ/2mω) is 28.6 Å. The polaron is bound by 19.9 meV, and its mass is 0.22.", "Holes, at Γ: the conductivity mass is 0.81, and α uses ⟨√m⟩² = 0.69, over 3 bands. Summed over the polar modes, α is 1.55, and with a mean phonon of 24 meV the length √(ħ/2mω) is 15.1 Å. The polaron is bound by 38.2 meV, and its mass is 1.1. The bands' mixing, which is left out, would make the polaron heavier. By direction and band, the masses run from about 0.15 to 2.1 or more, so one mass stands for them only roughly.", "With so narrow a calculated gap, ε∞ and a light band's mass can be far off, and the polarons' values with them.", "The remaining notes are on the crystal's structure and ground state.", "At its size, the gap in r²SCAN+rVV10 is typically 20 to 40% too narrow, by our tests, and can be under half the real one."]}, "run_times": {"this_property": ["r²SCAN+rVV10 finite-difference Γ-point phonons with their ground state (14 atoms, 4×4×4 k-mesh): 37 s on 16 vCPUs (AMD EPYC).", "r²SCAN DFPT permittivity and Born charges with their ground state (14 atoms, 4×4×4 k-mesh, 6×6×6 k-mesh for the density and further k-points of its own for the field's response): 53 s on 16 vCPUs (AMD EPYC).", "r²SCAN+rVV10 single point with band energies (14 atoms, 3×3×3 k-mesh, bands at 49 k-points): 12 s on 16 vCPUs (AMD EPYC).", "Together these used 27 vCPU-minutes."]}}